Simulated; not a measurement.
{"formula": "Zr3Ni12Ga", "space_group": "P4/mmm", "property": "Bader charges", "method": {"name": "r²SCAN, with Bader's analysis of the density", "program": "our DFT code", "known_error": "In our tests on over 100 crystals, our DFT code's and VASP's mean charges of an element differed by 0.01 e in the median, and by about 0.3 e at most, in perchlorates, where our DFT code's match a calculation with all the electrons."}, "notes": ["Sites are numbered by element in the order of the structure's list, and are given only where an element's atoms differ by 0.05 e or more.", "A Bader charge is not an oxidation state: in a salt it's usually smaller, and in an alloy it also counts how the atoms share the space.", "Our own script averages the atoms' charges, and gives any maximum of the density on a bond between two like atoms of a non-metal or metalloid to those atoms.", "Electrons between the atoms, as in an electride, count as an atom's unless the density has a maximum there."], "caution": "The crystal's structure or ground state is in some doubt; see the notes after the results.", "values": {"mean_charges_e": {"Zr": 1.57, "Ni": -0.43, "Ga": 0.43}, "charges_of_unlike_sites_e": {"Ni1": -0.53, "Ni2": -0.13, "Ni3": -0.52, "Ni4": -0.51, "Ni5": -0.35}, "mean_basin_volumes_Å3": {"Zr": 11.9, "Ni": 12.6, "Ga": 11.3}}, "structure": {"cell": {"a": 3.693, "c": 14.505}, "sites": [["Zr", "1a", 0, 0, 0], ["Zr", "2g", 0, 0, 0.259], ["Ni", "1c", 0.5, 0.5, 0], ["Ni", "1d", 0.5, 0.5, 0.5], ["Ni", "2h", 0.5, 0.5, 0.2563], ["Ni", "4i", 0, 0.5, 0.1282], ["Ni", "4i", 0, 0.5, 0.3856], ["Ga", "1b", 0, 0, 0.5]], "relaxed_in": "r²SCAN", "starting_structure": "a calculated one from the Alexandria database"}, "ground_state": {"method": "r²SCAN", "program": "our DFT code", "energy_above_hull_meV_per_atom": 19, "magnetic_order": "ferromagnetic", "kind_of_order_is_decided_in_this_method": false}, "notes_on_the_results": {"notes": ["The remaining notes are on the crystal's structure and ground state.", "The magnetic order is undecided, since the lowest states are too close to rank with confidence. DFT often gives a metal weak moments that the real one lacks, so this one's may not be real."]}, "run_times": {"this_property": ["Our DFT code, r²SCAN single point with Bader charges (16 atoms, 1,176 k-points, spin-polarised): 4.3 min on 16 vCPUs (Intel Xeon)."]}}